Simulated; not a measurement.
{"formula": "Mn2CrTe6", "space_group": "P-31m", "property": "magnetic moments under pressure", "method": {"name": "r²SCAN+rVV10, from cells of slightly less and more volume with the shape and atoms relaxed, at 0 K", "program": "dft", "known_error": "In our tests of r²SCAN on three strongly magnetic metals, the net moment's fall with pressure was within 12% of the measured one in two of them, but three times too small in YFe₂, and in 29 crystals whose d ln m/d ln V was 1 or more, another meta-GGA found no magnetic order in half, and typically differed by a factor of two in the rest."}, "notes": ["Its molecules, chains or layers are only weakly bound to one another, so the modulus, and any slope per GPa, is rough.", "The values leave out spin–orbit coupling.", "The remaining notes are on the crystal's structure and ground state.", "r²SCAN+rVV10 can give a metal moments that are too large, or that the real one lacks, and can choose the wrong order."], "caution": "The crystal's structure or ground state is in some doubt; see the notes after the results.", "values": {"log_moment_slope_with_log_volume": 0.43, "hydrostatic_bulk_modulus_GPa": 32.2}, "structure": {"cell": {"a": 6.803, "c": 5.932}, "sites": [["Mn", "2c", "1/3", "2/3", 0], ["Cr", "1a", 0, 0, 0], ["Te", "6k", 0.3347, 0, 0.2484]], "relaxed_in": "r²SCAN+rVV10", "starting_structure": "a calculated one from the Alexandria database"}, "ground_state": {"method": "r²SCAN+rVV10", "program": "dft", "energy_above_hull_meV_per_atom": 0, "magnetic_order": "antiferromagnetic", "kind_of_order_is_decided_in_this_method": false}, "notes_on_the_results": {"notes": ["With 2% less and more volume (steps of 0.02 in ln V), and the shape and atoms relaxed, in the same magnetic order, the pressure changes by +0.69 and −0.60 GPa, which is a bulk modulus of 32.2 GPa. Each 1% of volume changes a by 0.11% and c by 0.79%.", "The integral of the spin density's size, which is 1.43 μB per atom, changes by −0.86% when squeezed and by +0.85% when stretched, so d ln m/d ln V is 0.43.", "The remaining notes are on the crystal's structure and ground state.", "The magnetic order is undecided, since the lowest states are too close to rank with confidence."]}, "run_times": {"this_property": ["r²SCAN+rVV10 relaxation in a fixed cell, 7 runs (18 atoms, 320 k-points, spin-polarised): from 32 s (1 step) to 1.9 min (3 steps) on 16 vCPUs (AMD EPYC), summing to 6.2 min."]}}